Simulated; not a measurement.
{"formula": "NdZnAsO", "space_group": "P4/nmm", "property": "electric field gradients and quadrupole couplings", "method": {"name": "r²SCAN", "program": "our DFT code", "known_error": "In our tests on 74 crystals, 83 quadrupole couplings of various elements lay typically 10% from the measured ones, and within 25% four times in five, though small ones can be far off."}, "notes": ["The gradients are for atoms at rest. Vzz is the tensor's principal value of largest size. A coupling is the size of eQVzz/h, for the isotope's tabulated quadrupole moment Q (Stone, IAEA, INDC(NDS)-0833, 2021).", "Any hyperfine field from the 4f moments of Nd is left out.", "The remaining notes are on the crystal's structure and ground state.", "Nd is calculated as trivalent, with its 4f electrons held in the core, so their moment and levels are left out. Its PAW file is pslibrary's, regenerated with an added f projector that was set by agreement with VASP.", "The gap in r²SCAN is typically 20 to 30% too narrow, by our tests."], "structure": {"origin_choice": 2, "cell": {"a": 4.038, "c": 9.046}, "sites": [["Nd", "2c", 0.25, 0.25, 0.3693], ["Zn", "2a", 0.75, 0.25, 0], ["As", "2c", 0.25, 0.25, 0.8274], ["O", "2b", 0.75, 0.25, 0.5]], "relaxed_in": "r²SCAN", "starting_structure": "a calculated one from the Materials Project"}, "values": {"sites": {"Nd": {"Vzz_1e21_V_per_m2": null}, "Zn": {"Vzz_1e21_V_per_m2": -0.82, "asymmetry": 0.0, "isotope": "67Zn", "quadrupole_coupling_size_MHz": 2.41, "highest_NQR_line_MHz": 0.722}, "As": {"Vzz_1e21_V_per_m2": -0.077, "asymmetry": 0.0, "Vzz_axis": "along c", "isotope": "75As", "quadrupole_coupling_size_MHz": 0.576, "highest_NQR_line_MHz": 0.288}, "O": {"Vzz_1e21_V_per_m2": 0.67, "asymmetry": 0.0, "isotope": "17O", "quadrupole_coupling_size_MHz": 0.415, "highest_NQR_line_MHz": 0.124}}}, "ground_state": {"method": "r²SCAN", "program": "our DFT code", "energy_above_hull_meV_per_atom": 0, "magnetic_order_without_4f_moments": "none"}, "notes_on_the_results": {"notes": ["In 10²¹ V/m², Vzz comes out as +11.2 (asymmetry 0.00) at Nd. That isn't given as a value, since the 4f electrons are frozen as a round shell, which leaves out their own gradient.", "By Löwdin's projections, As's p orbital along the axis of Vzz holds 1.51 electrons, and the two across it 1.50 each on average. These counts move charge from anions to cations, so they compare only between sites with like neighbours, and to about 0.03 electron. In our tests an imbalance of under 0.2 electron followed the gradient poorly."]}, "run_times": {"this_property": ["Our DFT code, r²SCAN single point with electric field gradients (8 atoms, 256 k-points): 10 s on 4 vCPUs (AMD EPYC).", "Our DFT code, r²SCAN single point (8 atoms, 256 k-points): 11 s on 4 vCPUs (AMD EPYC).", "Together these used 84 vCPU-seconds."]}}